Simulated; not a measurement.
{"formula": "BaMg2Bi2", "space_group": "P-3m1", "property": "self-trapping of a carrier as a small polaron", "of": {"carrier": "hole"}, "method": {"name": "r²SCAN+rVV10 supercell at one k-point, searched from several distortions in PBEsol, with the carrier's self-interaction avoided by taking its energy from an orbital of the distorted, neutral cell and its forces from a run with a twentieth of it", "program": "VASP 6.6.1, with our DFT code for the permittivities", "known_error": "In 34 cases in oxides and halides, of which only three were free holes, it agreed with measurement on whether a carrier traps itself."}, "notes": ["A starting distortion around a single atom was calculated for Bi, and for no other element.", "The values leave out spin–orbit coupling.", "The remaining notes are on the crystal's structure and ground state.", "The ground state's two gaps alone don't show whether spin–orbit coupling has inverted the bands.", "Without spin–orbit coupling, the gap in r²SCAN+rVV10 of a compound of Pb, Bi or Po can be far wider than the real one, as it is in PbTe and Bi₂Te₃.", "With spin–orbit coupling a gap in r²SCAN+rVV10 is usually too narrow, unless the bands are inverted, so it needn't be nearer the real one than the gap without."], "values": {"trapping_energy_eV": 0.0}, "structure": {"cell": {"a": 4.864, "c": 8.247}, "sites": [["Ba", "1a", 0, 0, 0], ["Mg", "2d", "1/3", "2/3", 0.3778], ["Bi", "2d", "1/3", "2/3", 0.7357]], "relaxed_in": "r²SCAN+rVV10", "starting_structure": "a measured one from the Crystallography Open Database"}, "ground_state": {"method": "r²SCAN+rVV10", "program": "our DFT code", "energy_above_hull_meV_per_atom": 0, "magnetic_order": "none"}, "notes_on_the_results": {"notes": ["The supercell has 50 atoms, and its images lie 11.8 Å apart. In that cell, at one mean-value k-point, away from Γ, VASP relaxed one starting distortion with PBEsol, in which it never bound the hole, and then that one with r²SCAN+rVV10. In r²SCAN+rVV10, at that k-point, the undistorted cell's highest filled orbital is 93% on Bi, counting only what lies within spheres about the atoms.", "No self-trapped hole was found. From the likeliest starting structure it spread too far to count as localised in both functionals, even when the forces that it exerts on the atoms were artificially increased. So the trapping energy is given as 0. A large polaron, wider than the cell, isn't ruled out."]}, "run_times": {"this_property": ["Our DFT code, r²SCAN single point, 2 runs (5 atoms): 4 s (75 k-points) and 6 s (288 k-points) on 4 vCPUs (AMD EPYC).", "Our DFT code, r²SCAN single point with band energies, 3 runs (5 atoms, 75 k-points): from 5 s (bands at 12 k-points) to 8 s (bands at 68 k-points) on 4 vCPUs (AMD EPYC), summing to 19 s.", "Our DFT code, r²SCAN DFPT Γ-point phonons, permittivity and Born charges with their ground state (5 atoms, 196 k-points, 847-point k-mesh for the density and further k-points of its own for the field's response): 57 s on 16 vCPUs (AMD EPYC).", "pydefect, finite-size charge corrections: 2 s on 4 vCPUs (AMD EPYC)."]}}